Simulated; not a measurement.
{"formula": "Ni14SiP", "space_group": "P4/mmm", "property": "electric field gradients and quadrupole couplings", "method": {"name": "r²SCAN", "program": "dft", "known_error": "In our tests on 74 crystals, none a known magnet or with a U, 83 quadrupole couplings lay typically 10% from the measured ones, but small ones can be far off, and in four salts with nearly degenerate d orbitals Fe's Mössbauer splittings were mostly 1.6 to 3 times too large."}, "notes": ["The gradients are those of the magnetic state, whose order, uneven filling of the orbitals or slight distortion can give a site a gradient or an asymmetry that the structure's symmetry forbids. An NQR line leaves out the hyperfine field of that order, which would split it.", "The remaining notes are on the crystal's structure and ground state.", "r²SCAN can give a metal moments that are too large, or that the real one lacks, and can choose the wrong order."], "caution": "Some of these results are doubtful; see the notes after them.", "values": {"sites": null}, "structure": {"cell": {"a": 4.935, "c": 6.873}, "sites": [["Ni", "1a", 0, 0, 0], ["Ni", "1c", 0.5, 0.5, 0], ["Ni", "2e", 0, 0.5, 0.5], ["Ni", "2f", 0, 0.5, 0], ["Ni", "8r", 0.2508, 0.2508, 0.2536], ["Si", "1b", 0, 0, 0.5], ["P", "1d", 0.5, 0.5, 0.5]], "relaxed_in": "r²SCAN", "starting_structure": "a calculated one from the Alexandria database"}, "ground_state": {"method": "r²SCAN", "program": "dft", "energy_above_hull_meV_per_atom": 77, "magnetic_order": "ferromagnetic"}, "notes_on_the_results": {"notes": ["The gradients are for atoms at rest. Vzz is the tensor's principal value of largest size, in 10²¹ V/m², and η its asymmetry. C_Q is the size of eQVzz/h, for ⁶¹Ni, which has spin 3/2 and Q = +162 mb (Stone, IAEA, INDC(NDS)-0833, 2021). A site's number counts its element's sites in the structure's order. None is given as a value, since a gradient at Ni didn't settle.", "The gradient at Ni1 didn't settle, since its Vzz of about −0.23 changes by 0.09 on a coarser mesh of k-points.", "At Ni2, Vzz = +0.53 along c and η = 0, so ⁶¹Ni has C_Q = 2.06 MHz and its NQR line at 1.03 MHz. A coarser mesh of k-points changes it by 7%.", "At Ni3, Vzz = −3.73 along c and η = 0.44, so ⁶¹Ni has C_Q = 14.6 MHz and its NQR line at 7.54 MHz.", "At Ni4, Vzz = +1.07 along c and η = 0.11, so ⁶¹Ni has C_Q = 4.21 MHz and its NQR line at 2.11 MHz.", "At Ni5, Vzz = −1.50 at right angles to c and η = 0.92, so ⁶¹Ni has C_Q = 5.86 MHz and its NQR line at 3.32 MHz.", "By Löwdin's projections, Ni3's d orbitals hold 8.87 electrons, and dxy + dx²−y² − (dxz + dyz)/2 − dz² is −0.02, with z along the axis of Vzz; Ni4's d orbitals hold 8.80 electrons, and dxy + dx²−y² − (dxz + dyz)/2 − dz² is +0.03, with z along the axis of Vzz; Ni5's d orbitals hold 8.84 electrons, and dxy + dx²−y² − (dxz + dyz)/2 − dz² is +0.01, with z along the axis of Vzz. These counts move charge from anions to cations, so they compare only between sites with like neighbours, and to about 0.03 electron. A positive imbalance makes Vzz more positive, but uneven p orbitals, which aren't counted, often outweigh it.", "Vzz at other sites: Si −0.03, P −0.17.", "At another element's site that isn't called unsure, a coarser mesh of k-points may change the gradient by up to a quarter, or by 0.04 × 10²¹ V/m² where it is small."]}, "run_times": {"this_property": ["r²SCAN single point with electric field gradients, 2 runs (16 atoms, spin-polarised): 56 s (490 k-points) and 1.8 min (1,134 k-points) on 16 vCPUs (Intel Xeon).", "r²SCAN single point (16 atoms, 1,280 k-points, spin-polarised): 3.4 min on 16 vCPUs (Intel Xeon).", "Together these used 97 vCPU-minutes."]}}